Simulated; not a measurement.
{"material": "amorphous Tm₀.₆Al₀.₄O₁.₅ on GaN", "family": "amorphous insulators on GaN and silicon carbide", "design": {"channel": "GaN", "host": "Tm", "guest": "Al", "share": 0.4, "nitrogen": 0}, "what": "one cell of amorphous Tm₀.₆Al₀.₄O₁.₅", "formula": "Al17Tm25O63", "method": "Quenched from the melt with the learned potential PET-MAD, which also gave the vibrations, and relaxed with its cell in r²SCAN (our DFT code). The gap with vibrations is from one snapshot, so its difference from the gap at rest is noisy. A gap is at Γ. It passes over one filled level for every 20 anions, and up to as many empty ones that are spread over fewer than ten atoms. The optical permittivity is from r²SCAN in VASP.", "check_against_measurements": {"summary": "Barriers for holes were compared with 18 photoemission values from three groups, mostly of simple oxides on GaN. A change of insulator within one group's values was 0.63 eV off, against 1.03 eV for predicting no change, but among the metal oxides alone it was hardly better than predicting no change. Barriers for electrons failed the same check (1.6 eV off, no better than no change), and oxynitrides, the interface's own dipole and the other properties are unchecked.", "properties": {"barrier for holes": {"bar": "missed, with an error in a change of 0.63 eV, where 0.5 was allowed and predicting no change gives 1.03", "least_change_taken_as_resolved": "0.65 eV"}}, "failed": {"barrier for electrons": "an error in a change of 1.63 eV, against a bar of 0.50 and 1.60 for predicting no change"}}, "known_limit": "Against 12 measured cases on GaN and SiC, ten of this method's conduction edges were within about 0.8 eV, as often high as low. MgO's was about 3 eV too low, and that of an oxide of Al and Ti 1.5 eV too high. So a change in the barrier for electrons between insulators was no better than predicting none. Where our DFT code holds a lanthanide's 4f shell in the core, it uses pslibrary's PAW files with an added f projector. That projector was set by agreement with VASP, so a repeat in VASP isn't wholly independent.", "caveats": ["The learned potential treated Tm as Lu. DFT has Tm with its 4f shell in the core, so the edges leave out any 4f levels.", "By our own rule, a cell is partly crystallised if its cations' strongest Bragg peak is over half a perfect crystal's. Glassy ones have 0.15 to 0.4 of it, and some lie between.", "The hybrid's gaps of these glasses can miss those of real films by about 2 eV either way. Silica's is 9.9 eV against a measured 8.9 (Afanas'ev and Stesmans, 2000), and MgO's barriers on GaN are 2.3 eV for holes and 0.1 for electrons, against a measured 1.2 and 2.8 (Supardan and colleagues, 2019)."], "quench_ps": 14.7, "partly_crystallised": false, "density_g_cm3": 7.143, "optical_permittivity_zz": 3.415, "gap_ev": {"r2scan": 4.439, "hse06": 5.466, "dielectric_dependent_pbe0": 6.614, "dielectric_dependent_pbe0_with_vibrations": 6.358}, "cations": {"Al": {"anions_around": 4.353, "median_bond_angstrom": 1.782}, "Tm": {"anions_around": 6.88, "median_bond_angstrom": 2.269}}, "largest_force_left_ev_angstrom": 0.015, "structure_from_learned_potential": {"lattice_angstrom": [[10.973, 0.0, 0.0], [0.0, 10.973, 0.0], [0.0, 0.0, 10.973]], "sites_fractional": [["O", 0.824, 0.2493, 0.4864], ["O", 0.9689, 0.5852, 0.2333], ["O", 0.2966, 0.0288, 0.3724], ["O", 0.1964, 0.5314, 0.3032], ["O", 0.3356, 0.7712, 0.8309], ["O", 0.5935, 0.3901, 0.5255], ["Tm", 0.5944, 0.0441, 0.5405], ["Tm", 0.4907, 0.7167, 0.4468], ["Tm", 0.1334, 0.1326, 0.3279], ["O", 0.7985, 0.1964, 0.8997], ["Tm", 0.341, 0.4445, 0.21], ["O", 0.9447, 0.0761, 0.6661], ["O", 0.228, 0.3388, 0.0348], ["Tm", 0.8433, 0.5886, 0.548], ["Tm", 0.3419, 0.437, 0.8876], ["O", 0.6505, 0.7312, 0.3254], ["Al", 0.6987, 0.7904, 0.6969], ["Tm", 0.1111, 0.6833, 0.4083], ["O", 0.2958, 0.2321, 0.8], ["O", 0.7996, 0.7488, 0.0666], ["Al", 0.9503, 0.4564, 0.3299], ["Al", 0.3872, 0.2578, 0.6699], ["Tm", 0.8809, 0.744, 0.8936], ["O", 0.6329, 0.5095, 0.1679], ["O", 0.2345, 0.5569, 0.7752], ["O", 0.3095, 0.5662, 0.0506], ["Al", 0.6564, 0.888, 0.3252], ["O", 0.3608, 0.8332, 0.591], ["O", 0.4919, 0.3222, 0.2118], ["O", 0.9785, 0.9148, 0.9948], ["Al", 0.0904, 0.616, 0.7433], ["O", 0.696, 0.4151, 0.9379], ["O", 0.3305, 0.3566, 0.5559], ["O", 0.4318, 0.0593, 0.1461], ["Tm", 0.6128, 0.2575, 0.8468], ["O", 0.2715, 0.2765, 0.3122], ["Al", 0.2801, 0.8962, 0.4612], ["O", 0.4864, 0.3677, 0.7383], ["O", 0.7206, 0.274, 0.1565], ["Al", 0.6062, 0.3812, 0.0769], ["O", 0.4534, 0.7997, 0.0721], ["O", 0.3229, 0.982, 0.9441], ["O", 0.8457, 0.8562, 0.7182], ["Tm", 0.886, 0.4379, 0.8557], ["Tm", 0.4335, 0.1586, 0.308], ["Al", 0.3931, 0.689, 0.972], ["Al", 0.4487, 0.4604, 0.5305], ["O", 0.6886, 0.9707, 0.1904], ["O", 0.6112, 0.1772, 0.3867], ["O", 0.063, 0.765, 0.8005], ["Tm", 0.1669, 0.3827, 0.4463], ["O", 0.3059, 0.7746, 0.3546], ["Al", 0.9151, 0.902, 0.395], ["Tm", 0.3085, 0.8928, 0.1841], ["O", 0.1166, 0.8904, 0.4606], ["O", 0.5213, 0.0887, 0.8877], ["O", 0.1822, 0.9782, 0.7321], ["O", 0.0191, 0.3126, 0.3193], ["O", 0.9515, 0.345, 0.038], ["O", 0.6647, 0.681, 0.5839], ["O", 0.7084, 0.6873, 0.8198], ["O", 0.1557, 0.0338, 0.1641], ["Tm", 0.5619, 0.9571, 0.0305], ["Al", 0.3121, 0.6879, 0.6854], ["O", 0.904, 0.8722, 0.2426], ["O", 0.928, 0.7623, 0.4822], ["O", 0.7583, 0.96, 0.4302], ["O", 0.5194, 0.9187, 0.4033], ["Tm", 0.7845, 0.1308, 0.3016], ["O", 0.0528, 0.3382, 0.8172], ["Al", 0.8301, 0.9061, 0.0984], ["Tm", 0.6269, 0.3956, 0.3307], ["O", 0.9576, 0.0641, 0.3993], ["Tm", 0.6011, 0.5434, 0.7525], ["O", 0.7441, 0.9459, 0.9564], ["O", 0.6072, 0.922, 0.6996], ["O", 0.0172, 0.5133, 0.4701], ["Tm", 0.116, 0.1658, 0.7406], ["Tm", 0.7811, 0.0344, 0.7884], ["O", 0.6794, 0.1735, 0.6726], ["O", 0.4759, 0.5799, 0.889], ["Al", 0.0327, 0.0473, 0.0657], ["O", 0.7967, 0.4896, 0.3719], ["Tm", 0.1673, 0.8764, 0.9151], ["O", 0.1874, 0.7768, 0.0827], ["O", 0.458, 0.5191, 0.3791], ["O", 0.8979, 0.1067, 0.129], ["O", 0.9411, 0.5752, 0.7138], ["O", 0.482, 0.3194, 0.9854], ["Tm", 0.7717, 0.635, 0.2106], ["Al", 0.7162, 0.3075, 0.5901], ["Tm", 0.3478, 0.1647, 0.9946], ["Al", 0.9497, 0.1618, 0.5285], ["O", 0.1624, 0.6851, 0.603], ["Al", 0.8362, 0.2366, 0.0499], ["Tm", 0.111, 0.6013, 0.0982], ["O", 0.0973, 0.1375, 0.9488], ["O", 0.4338, 0.5977, 0.6151], ["O", 0.7614, 0.423, 0.6906], ["Tm", 0.394, 0.9652, 0.7565], ["Al", 0.0872, 0.2992, 0.9701], ["O", 0.9926, 0.5837, 0.947], ["Tm", 0.0335, 0.8744, 0.642], ["O", 0.427, 0.1127, 0.6168], ["O", 0.101, 0.2166, 0.5414]]}, "structure_after_r2scan": {"lattice_angstrom": [[10.855, 0.193, -0.008], [0.193, 11.04, 0.021], [-0.008, 0.021, 11.04]], "sites_fractional": [["O", 0.8277, 0.2738, 0.5048], ["O", 0.9551, 0.5727, 0.2131], ["O", 0.2819, 0.0239, 0.3613], ["O", 0.198, 0.5346, 0.2921], ["O", 0.3343, 0.7687, 0.8284], ["O", 0.6001, 0.4047, 0.5419], ["Tm", 0.606, 0.0421, 0.5418], ["Tm", 0.4895, 0.7205, 0.4493], ["Tm", 0.1216, 0.1411, 0.3015], ["O", 0.8031, 0.1817, 0.9183], ["Tm", 0.3644, 0.4593, 0.2151], ["O", 0.9439, 0.077, 0.6645], ["O", 0.2305, 0.3331, 0.0219], ["Tm", 0.8477, 0.6029, 0.5318], ["Tm", 0.3429, 0.4342, 0.8868], ["O", 0.6497, 0.7305, 0.321], ["Al", 0.6957, 0.7901, 0.6991], ["Tm", 0.1186, 0.6821, 0.4109], ["O", 0.2994, 0.2223, 0.7954], ["O", 0.8175, 0.7396, 0.0774], ["Al", 0.9472, 0.4584, 0.3222], ["Al", 0.3916, 0.2548, 0.6694], ["Tm", 0.8757, 0.7531, 0.8934], ["O", 0.5927, 0.503, 0.1787], ["O", 0.2318, 0.5588, 0.7756], ["O", 0.3128, 0.5638, 0.0472], ["Al", 0.6581, 0.886, 0.3235], ["O", 0.3556, 0.8367, 0.5856], ["O", 0.4937, 0.3068, 0.2245], ["O", 0.9701, 0.9245, 0.9896], ["Al", 0.0782, 0.6132, 0.7674], ["O", 0.7204, 0.3888, 0.9862], ["O", 0.3341, 0.3548, 0.554], ["O", 0.4323, 0.0521, 0.1483], ["Tm", 0.6222, 0.2666, 0.8585], ["O", 0.2701, 0.2711, 0.3099], ["Al", 0.2708, 0.8987, 0.4569], ["O", 0.4824, 0.3659, 0.7427], ["O", 0.7284, 0.2786, 0.1848], ["Al", 0.5997, 0.3647, 0.1003], ["O", 0.4526, 0.7914, 0.0693], ["O", 0.3379, 0.9783, 0.9366], ["O", 0.8415, 0.8563, 0.7147], ["Tm", 0.8881, 0.4431, 0.859], ["Tm", 0.432, 0.1459, 0.3162], ["Al", 0.3946, 0.6841, 0.968], ["Al", 0.4448, 0.4625, 0.535], ["O", 0.6891, 0.964, 0.1846], ["O", 0.6174, 0.1755, 0.3953], ["O", 0.0605, 0.7714, 0.8041], ["Tm", 0.1679, 0.3772, 0.4405], ["O", 0.3051, 0.7745, 0.3551], ["Al", 0.9323, 0.909, 0.3909], ["Tm", 0.3065, 0.8907, 0.1827], ["O", 0.1048, 0.8909, 0.4537], ["O", 0.5342, 0.0958, 0.8917], ["O", 0.1817, 0.9756, 0.7283], ["O", 0.0185, 0.316, 0.3181], ["O", 0.9596, 0.3574, 0.0334], ["O", 0.6604, 0.686, 0.5834], ["O", 0.7089, 0.682, 0.8177], ["O", 0.1611, 0.0334, 0.1432], ["Tm", 0.5552, 0.9499, 0.0224], ["Al", 0.3009, 0.6875, 0.6875], ["O", 0.9183, 0.911, 0.2347], ["O", 0.9284, 0.7622, 0.4667], ["O", 0.7642, 0.9541, 0.4244], ["O", 0.5209, 0.9249, 0.4015], ["Tm", 0.7898, 0.1146, 0.2889], ["O", 0.0496, 0.3383, 0.8118], ["Al", 0.831, 0.8966, 0.0984], ["Tm", 0.6329, 0.3786, 0.3481], ["O", 0.9564, 0.0762, 0.4024], ["Tm", 0.5942, 0.5494, 0.7373], ["O", 0.7413, 0.9221, 0.9525], ["O", 0.5977, 0.9188, 0.7017], ["O", 0.0175, 0.5182, 0.4573], ["Tm", 0.1167, 0.1654, 0.7353], ["Tm", 0.7815, 0.0357, 0.7981], ["O", 0.6787, 0.1694, 0.6794], ["O", 0.4806, 0.5745, 0.8856], ["Al", 0.0259, 0.0545, 0.0574], ["O", 0.7907, 0.4959, 0.3646], ["Tm", 0.1704, 0.8839, 0.9154], ["O", 0.1843, 0.7758, 0.0801], ["O", 0.4567, 0.5196, 0.3868], ["O", 0.9176, 0.1402, 0.1376], ["O", 0.9351, 0.5738, 0.7042], ["O", 0.4848, 0.3201, 0.9933], ["Tm", 0.7488, 0.6153, 0.1996], ["Al", 0.7151, 0.3077, 0.6103], ["Tm", 0.3527, 0.1618, 0.9937], ["Al", 0.9497, 0.1708, 0.5307], ["O", 0.1569, 0.6926, 0.6028], ["Al", 0.8329, 0.2646, 0.0556], ["Tm", 0.1121, 0.5987, 0.0969], ["O", 0.0961, 0.1351, 0.9381], ["O", 0.4276, 0.6011, 0.6151], ["O", 0.7391, 0.4021, 0.735], ["Tm", 0.3929, 0.9655, 0.7457], ["Al", 0.0891, 0.296, 0.9625], ["O", 0.0086, 0.5869, 0.9262], ["Tm", 0.0325, 0.8742, 0.6426], ["O", 0.4296, 0.1122, 0.607], ["O", 0.1008, 0.2231, 0.544]]}, "run_times": ["r²SCAN and HSE06 on the channel's crystal in our DFT code (4 atoms): 11 s on 16 vCPUs (Intel Xeon).", "melt, quench and vibrations of the glass with PET-MAD, 6 runs (105 atoms): 1,740 to 2,199 s each on 4 vCPUs (AMD EPYC).", "r²SCAN relaxation of the glass in our DFT code, 6 runs (105 atoms): 150 to 764 s each on 16 vCPUs (Intel Xeon).", "levels of the glass in our DFT code, once with HSE06 and twice with dielectric-dependent PBE0, 6 runs (105 atoms): 295 to 700 s each on 16 vCPUs (Intel Xeon).", "melt and quench of the insulator on the channel with PET-MAD, 10 runs (287 atoms): 1,107 to 1,743 s each on 16 vCPUs (AMD EPYC, Intel Xeon).", "r²SCAN relaxation of the stack in our DFT code, 10 runs (377 atoms): 542 to 1,659 s each on 16 vCPUs (Intel Xeon)."]}